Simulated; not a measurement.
{"formula": "SrGeTeO6", "space_group": "P312", "property": "point defect", "of": {"defect": "O vacancy"}, "method": {"name": "DD-RSH-CAM supercell at one k-point, with the atoms held where r²SCAN left them after a search in PBEsol, and corrected for its size", "program": "VASP 6.6.1, with our DFT code for the band gap and the permittivities, and pydefect 0.10.1 for the correction", "known_error": "Seven anion vacancies' levels were 0.2 eV from measured ones on average."}, "notes": ["Charges from +2 to 0 were calculated, in a supercell of 72 atoms whose images lie 10.2 Å apart. There, at one mean-value k-point, away from Γ, VASP relaxed six defect structures with PBEsol, and then, with r²SCAN, the best at each charge that the defect held. A relaxation stops, often at its first step in the second functional, once it is predicted to gain under 4 meV more in the first or 8 meV in the second, and that gain is counted. One that runs out of steps may have up to 50 meV left. The size correction (after Kumagai and Oba) uses a static permittivity of 6.9 to 10.1 by axis.", "VASP then ran DD-RSH-CAM on three of the defect's structures and on the perfect cell, with the atoms held. Those are the states that were stable in r²SCAN or might become so, and the hybrid hasn't tested any other charge. The valence-band top is the perfect cell's highest level, moved by r²SCAN's step from its k-point to the true top, and the gap of 7.2 eV is DD-RSH-CAM's by our DFT code. These values leave out spin–orbit coupling, which hardly changes the ground state's gap. DD-RSH-CAM's share of exact exchange falls from 100% at short range to 31% at long range, which is the inverse of the crystal's electronic permittivity, and is half way between at 0.3 Å.", "In our tests on nine oxides of Zn, Cd or main-group metals, DD-RSH-CAM's gap was always wider than the measured one, by 0.7 eV on average. So this gap may be too wide, and levels may lie nearer one edge or both than is given.", "The remaining notes are on the crystal's structure and ground state.", "The gap in r²SCAN is typically 20 to 30% too narrow, by our tests."], "caution": "Some of these results are doubtful; see the notes after them.", "values": {"host_band_gap_eV": 7.18, "stable_charges": [2, 1, 0], "further_charges_may_be_stable": true, "transition_levels": [{"charges": "+2/+1", "above_valence_band_eV": 3.71, "below_conduction_band_eV": 3.47}, {"charges": "+1/0", "above_valence_band_eV": 4.0, "below_conduction_band_eV": 3.18}]}, "structure": {"cell": {"a": 5.079, "c": 5.442}, "sites": [["Sr", "1a", 0, 0, 0], ["Ge", "1d", "1/3", "2/3", 0.5], ["Te", "1f", "2/3", "1/3", 0.5], ["O", "6l", 0.004, 0.3823, 0.6977]], "relaxed_in": "r²SCAN", "starting_structure": "a measured one from the Crystallography Open Database"}, "ground_state": {"method": "r²SCAN", "program": "our DFT code", "energy_above_hull_meV_per_atom": 0, "magnetic_order": "none"}, "notes_on_the_results": {"notes": ["As the Fermi level rises through the gap, the defect's charge goes from +2 to +1, then 0. (+2/+1) lies 3.71 eV above the valence-band top and 3.47 eV below the conduction-band bottom. (+1/0) lies 4.00 eV above the valence-band top and 3.18 eV below the conduction-band bottom. No negative state was found to be stable in the gap.", "Counting from the valence-band top, the study from r²SCAN's energies, in HSE06's gap of 5.1 eV, has (+2/+1) at 2.13 eV; (+1/0) at 2.46 eV. That puts (+2/+1) 3.00 eV and (+1/0) 2.67 eV below HSE06's conduction-band bottom.", "At a charge of +2, its nearest Ge (at first 1.90 Å away) moves about 0.3 Å outwards, and its nearest Te (at first 1.93 Å away) moves about 0.3 Å outwards. At a charge of +1, with one unpaired electron and 92% of the atoms' spin on one Te and four O, its nearest Ge (at first 1.90 Å away) moves about 0.35 Å outwards, and its nearest Te (at first 1.93 Å away) moves by under 0.05 Å on average. At a charge of 0, its nearest Ge (at first 1.90 Å away) moves about 0.35 Å outwards, and its nearest Te (at first 1.93 Å away) moves about 0.2 Å inwards.", "At a charge of 0, DD-RSH-CAM leaves a force of 1.2 eV/Å, net of any in the perfect cell, on an atom, so that state might gain up to some tenths of an eV by relaxing.", "No run was made at a negative charge, since the search stops where PBEsol shows no level of the defect's own for more electrons, so such a state isn't ruled out."]}, "run_times": {"this_property": ["Our DFT code, r²SCAN DFPT permittivity and Born charges with their ground state (9 atoms, 81 k-points, further k-points of its own for the field's response): 16 s on 4 vCPUs (AMD EPYC).", "Our DFT code, RPA@r²SCAN dielectric matrix at one q-point with its ground state (9 atoms, 2×2×2 k-mesh, 1,091 empty bands, 150 eV screening cutoff): 17 s on 16 vCPUs (AMD EPYC).", "Our DFT code, DD-RSH-CAM single point (9 atoms, 4×4×4 k-mesh): 19 s on 16 vCPUs (AMD EPYC).", "Our DFT code, DD-RSH-CAM's screened stand-in single point with band energies (9 atoms, 4×4×4 k-mesh, bands at 1 k-point): 30 s on 16 vCPUs (AMD EPYC).", "Our DFT code, r²SCAN single point (9 atoms, 81 k-points): 11 s on 4 vCPUs (AMD EPYC).", "Our DFT code, HSE06 single point with band energies (9 atoms, 4×4×4 k-mesh, bands at 1 k-point): 19 s on 16 vCPUs (AMD EPYC).", "Our DFT code, r²SCAN single point with band energies (9 atoms, 6×6×6 k-mesh, bands at 4 k-points): 11 s on 4 vCPUs (AMD EPYC).", "Our DFT code, r²SCAN DFPT Γ-point phonons, permittivity and Born charges with their ground state (9 atoms, 81 k-points, further k-points of its own for the field's response): 14 s on 16 vCPUs (AMD EPYC).", "pydefect, finite-size charge corrections, 8 runs: 2 to 3 s each on 4 vCPUs, summing to 18 s.", "Its runs, timed or not, include those on the perfect crystal, and the semilocal search for the defect's structures."]}}